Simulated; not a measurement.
{"material": "HfO2 with Er on 6.25% of the cation sites and compensating vacancies on 1.56% of the O sites, as a (001) film at -2% biaxial strain", "series": ["HfO2 with 2 X on cation sites and 1 anion vacancy, in a cell of 32 formula units, as a (001) film at -2% strain: the element X changes", "Fluorite oxides with 2 Er on cation sites and 1 anion vacancy, in a cell of 32 formula units, as a (001) film at -2% strain: the host changes", "HfO2 with 2 Er on cation sites and 1 anion vacancy, in a cell of 32 formula units, as a (001) film: the strain changes"], "method": "Plane-wave PAW DFT in our DFT code, with static nuclei, in a neutral periodic cell of 32 formula units, Hf30Er2O63. Structures were searched with the learned potential PET-MAD, which also proposed the steps, and relaxed on r²SCAN+rVV10's forces at the k-point (¼, ¼, ¼). Values in r²SCAN, PBEsol and LDA are each relaxed again in that functional, on its own lattice, and HSE06's are single points on the r²SCAN+rVV10 structures. Energies, gaps and charges are taken on four k-points that include Γ, after a search for lower electronic states, which also tries spin in the main method, and in the others if the gap is narrow. A gap is between the last filled and the first empty level there, a defect's included. The smooth cutoff is centred at 570 eV, or 510 eV in HSE06. The film is a bulk cell with no surfaces, whose plane is held at this strain from the same composition's stress-free polar phase (positive is tensile). It can stretch and shear out of that plane. The polar phase's long axis is a, its polar and spacer layers alternate along b, and its polar axis is c. Space groups are those of the pure oxides. Each phase was tested for a plateau by relaxing its atoms further, towards 0.001 eV/Å, and then its cell if they moved, and any fall of over 0.5 meV per formula unit was kept. The cations are in one fixed quasi-random arrangement. The 4f shell of Er is held in the core. Coordinations are Hoppe's effective ones, with their weighted bond lengths. PET-MAD tried each compensating vacancy or guest anion on each site in turn, separately in each stress-free phase. The search for the tetragonal phase leans against forms in which Hf and Zr lose their eighth bond, and of two searches for a sevenfold phase, one that keeps it whole is preferred to one that half collapses. Each rival phase is clamped to the same plane, in the lowest of the orientations that fit it best. The polar phase has the film's named orientation, and is listed again in its own lowest one, which is the fair match for its rivals. Lattices are in the first one's axes. The orientations that are tried follow the pure phase's shape and symmetry, so with dopants or vacancies an untried one can lie lower. The other methods keep the main one's orientations, which needn't be their lowest, as the functionals differ in how far they favour a denser one. A phase that wasn't found may last in an orientation that fits less well. Two cells' levels are lined up by the mean electrostatic potential at their O atoms. There is no vibrational, surface or interface energy.", "known_errors": ["The checks against measurements give mean differences, for r²SCAN+rVV10 unless another method is named. Our marks were set beforehand. A value's is in brackets, and changes between compositions or stresses have to be within 50% of their size, with 80% going the right way.", "The polar phase's lattice constants, against measured ones of HfO2 with Ce, Y or Zr and of ZrO2: 0.6% off on 16 values (mark 1%). This met our marks.", "The HSE06 gap, against a film of Hf0.5Zr0.5O2: 6% too high on 1 value (mark 10%). This met our marks.", "The tetragonal phase's energy over the monoclinic's at 0 K, against the heats of that change in hot HfO2 and ZrO2: 28% too high on 2 values (mark 30%); the change is 98% off. This missed our marks.", "Whether the dopants with which one lab found a high remanent polarisation (Y, La, Sr, Ba, Nd, Sm and Er) favour polar over monoclinic HfO2, at 6.25%, more than those with a low one (Al, Ga, In, Mg, Co and Ni): 42 of 42 pairs go the right way. This met our marks. The order within either group wasn't tested.", "Which way HfO2's phases move with more Y, Sr, Ba, Mg or Ce, against experiment: 5 of 6 go the right way. This met our marks. The wrong one is Mg's.", "Other dopants weren't checked, nor the effects of vacancies or strain.", "VASP's r²SCAN+rVV10 differs by 6% on 23 energies (of 36 meV per formula unit on average).", "In undoped crystals, on 33 energies (of 47 meV per formula unit on average), the differences from the RPA are 6% for r²SCAN+rVV10, 33% for r²SCAN, 13% for PBEsol, 35% for LDA and 50% for HSE06.", "A doped cell's stress-free phases are searched twice, the second time harder. So a lower form may remain.", "Another quasi-random arrangement of the dopants changed 84 energies between phases by 24% on average, and 28 meV per formula unit at most."], "doubts": ["Some of these results are doubtful; see the notes after them."], "energy_over_the_polar_phase_meV_per_formula_unit": {"monoclinic (P2₁/c)": {"r²SCAN+rVV10": -19.2, "r²SCAN": -36.1, "PBEsol": -34.9, "LDA": -22.7, "HSE06": -40.5, "methods_agree_on_the_sign": "yes"}, "antipolar orthorhombic (Pbca)": {"r²SCAN+rVV10": -43.7, "r²SCAN": -39.5, "PBEsol": -38.1, "LDA": -39.4, "HSE06": -48.1, "methods_agree_on_the_sign": "yes"}, "tetragonal (P4₂/nmc)": {"r²SCAN+rVV10": 34.7, "r²SCAN": 40.5, "PBEsol": 30.7, "LDA": 17.1, "HSE06": 28.3, "methods_agree_on_the_sign": "yes"}, "non-polar orthorhombic (Pbcn)": {"r²SCAN+rVV10": 57.1, "r²SCAN": 16.9, "PBEsol": 54.4, "HSE06": -9.5, "methods_agree_on_the_sign": "no among these, but there is no value in LDA"}, "best-oriented polar": {"r²SCAN+rVV10": -25.0, "r²SCAN": -23.8, "PBEsol": -23.8, "LDA": -25.2, "HSE06": -34.7, "methods_agree_on_the_sign": "yes"}}, "lowest_of_these": {"r²SCAN+rVV10": "antipolar", "r²SCAN": "antipolar", "PBEsol": "antipolar", "LDA": "antipolar", "HSE06": "antipolar"}, "changes": {"from": "HfO2 with Er on 6.25% of the cation sites and compensating vacancies on 1.56% of the O sites, as a (001) film at 0% biaxial strain", "the monoclinic (P2₁/c) phase's energy over that of the polar phase in the film's named orientation, in meV per formula unit": {"r²SCAN+rVV10": 6.9, "r²SCAN": 5.5, "PBEsol": 7.4, "LDA": 8.7, "methods_agree_on_the_sign": "yes"}, "the antipolar orthorhombic (Pbca) phase's energy over that of the polar phase in the film's named orientation, in meV per formula unit": {"r²SCAN+rVV10": -28.2, "r²SCAN": -26.9, "PBEsol": -27.0, "LDA": -28.6, "HSE06": -37.2, "methods_agree_on_the_sign": "yes"}, "the tetragonal (P4₂/nmc) phase's energy over that of the polar phase in the film's named orientation, in meV per formula unit": {"methods_agree_on_the_sign": "yes", "note": "In the other case the tetragonal cell has lost many of its eighth bonds."}, "the best-oriented polar phase's energy over that of the polar phase in the film's named orientation, in meV per formula unit": {"r²SCAN+rVV10": -25.0, "r²SCAN": -23.8, "PBEsol": -23.8, "LDA": -25.2, "HSE06": -34.7, "methods_agree_on_the_sign": "yes"}, "the polar phase's gap, in eV": {"r²SCAN+rVV10": -0.03, "r²SCAN": -0.03, "PBEsol": -0.03, "LDA": -0.04, "HSE06": -0.03, "methods_agree_on_the_sign": "too close to tell"}, "the polar phase's last filled and first empty levels, in eV": {"HSE06": [0.07, 0.04]}}, "phases": {"polar orthorhombic (Pca2₁)": {"search": "PET-MAD relaxed 17 starts, of which 17 kept this phase, and r²SCAN+rVV10 refined 1.", "r²SCAN+rVV10": {"a_b_c_A": [5.139, 4.931, 5.14], "angles_deg": [89.7, 89.9, 90.0], "volume_per_cation_site_A3": 32.56, "by_element": {"Er": {"coordination": 6.3, "bond_A": 2.228, "bader_charge_e": 2.19}, "Hf": {"coordination": 6.7, "bond_A": 2.113, "bader_charge_e": 2.72}, "O": {"coordination": 3.4, "bond_A": 2.116, "bader_charge_e": -1.36}}, "mean_anion_shifts_from_fluorite_A": {"tetragonal_along_a": 0.33, "polar_along_c": 0.285, "antipolar_along_c": 0.285}, "mean_stress_in_the_plane_GPa": -10.1, "rms_shift_from_the_pure_phase_A": 0.1}, "r²SCAN": {"a_b_c_A": [5.155, 4.943, 5.154], "angles_deg": [89.7, 89.9, 90.0]}, "PBEsol": {"a_b_c_A": [5.135, 4.931, 5.14], "angles_deg": [89.7, 89.9, 90.0]}, "LDA": {"a_b_c_A": [5.089, 4.891, 5.098], "angles_deg": [89.7, 89.9, 90.0]}, "gap_eV": {"r²SCAN+rVV10": 3.78, "r²SCAN": 3.87, "PBEsol": 3.38, "LDA": 3.33, "HSE06": 4.9}, "lowest_sites_found": [{"what": "anion vacancy", "bonded_sites": ["Er", "Hf", "Hf"], "nearest_dopant_A": 2.0}]}, "monoclinic (P2₁/c)": {"search": "PET-MAD relaxed 20 starts, of which 20 kept this phase, and r²SCAN+rVV10 refined 4.", "r²SCAN+rVV10": {"a_b_c_A": [5.139, 4.931, 5.362], "angles_deg": [97.9, 90.1, 90.0], "volume_per_cation_site_A3": 33.64, "by_element": {"Er": {"coordination": 6.7, "bond_A": 2.233, "bader_charge_e": 2.19}, "Hf": {"coordination": 6.5, "bond_A": 2.104, "bader_charge_e": 2.71}, "O": {"coordination": 3.4, "bond_A": 2.109, "bader_charge_e": -1.36}}, "mean_stress_in_the_plane_GPa": -10.1}, "r²SCAN": {"a_b_c_A": [5.155, 4.943, 5.389], "angles_deg": [98.1, 90.1, 90.0]}, "PBEsol": {"a_b_c_A": [5.135, 4.931, 5.373], "angles_deg": [98.2, 90.0, 90.0]}, "LDA": {"a_b_c_A": [5.089, 4.891, 5.319], "angles_deg": [98.3, 90.0, 90.0]}, "gap_eV": {"r²SCAN+rVV10": 4.18, "r²SCAN": 4.26, "PBEsol": 3.73, "LDA": 3.65, "HSE06": 5.33}, "last_filled_and_first_empty_levels'_shifts_from_the_polar_phase_eV": {"HSE06": [-0.1, 0.32]}, "lowest_sites_found": [{"what": "anion vacancy", "bonded_sites": ["Hf", "Hf", "Hf"], "nearest_dopant_A": 3.4}]}, "antipolar orthorhombic (Pbca)": {"search": "PET-MAD relaxed 18 starts, of which 18 kept this phase, and r²SCAN+rVV10 refined 1.", "r²SCAN+rVV10": {"a_b_c_A": [5.139, 4.931, 5.247], "angles_deg": [90.0, 90.4, 90.0], "volume_per_cation_site_A3": 33.24, "by_element": {"Er": {"coordination": 6.9, "bond_A": 2.275, "bader_charge_e": 2.22}, "Hf": {"coordination": 6.6, "bond_A": 2.126, "bader_charge_e": 2.72}, "O": {"coordination": 3.4, "bond_A": 2.131, "bader_charge_e": -1.37}}, "mean_stress_in_the_plane_GPa": -0.3}, "r²SCAN": {"a_b_c_A": [5.155, 4.943, 5.259], "angles_deg": [90.0, 90.4, 90.0]}, "PBEsol": {"a_b_c_A": [5.135, 4.931, 5.245], "angles_deg": [90.0, 90.4, 90.0]}, "LDA": {"a_b_c_A": [5.089, 4.891, 5.202], "angles_deg": [90.0, 90.3, 90.0]}, "gap_eV": {"r²SCAN+rVV10": 4.34, "r²SCAN": 4.42, "PBEsol": 3.85, "LDA": 3.8, "HSE06": 5.44}, "last_filled_and_first_empty_levels'_shifts_from_the_polar_phase_eV": {"HSE06": [-0.17, 0.37]}, "lowest_sites_found": [{"what": "anion vacancy", "bonded_sites": ["Hf", "Hf", "Hf", "Hf"], "nearest_dopant_A": 4.1}]}, "tetragonal (P4₂/nmc)": {"search": "PET-MAD relaxed 19 starts, of which 19 kept this phase, and r²SCAN+rVV10 refined 3.", "r²SCAN+rVV10": {"a_b_c_A": [5.139, 4.931, 5.112], "angles_deg": [90.5, 89.9, 90.0], "volume_per_cation_site_A3": 32.38, "by_element": {"Er": {"coordination": 7.8, "bond_A": 2.293, "bader_charge_e": 2.23}, "Hf": {"coordination": 6.8, "bond_A": 2.132, "bader_charge_e": 2.73}, "O": {"coordination": 3.5, "bond_A": 2.141, "bader_charge_e": -1.37}}, "mean_stress_in_the_plane_GPa": -7.7, "rms_shift_from_the_pure_phase_A": 0.14, "share_of_Hf_and_Zr_with_eight_bonds_of_those_that_vacancies_allow": 0.99}, "r²SCAN": {"a_b_c_A": [5.155, 4.943, 5.125], "angles_deg": [90.6, 89.9, 90.0]}, "PBEsol": {"a_b_c_A": [5.135, 4.931, 5.109], "angles_deg": [90.5, 89.9, 90.0]}, "LDA": {"a_b_c_A": [5.089, 4.891, 5.063], "angles_deg": [90.4, 90.0, 90.0]}, "gap_eV": {"r²SCAN+rVV10": 4.82, "r²SCAN": 4.88, "PBEsol": 4.23, "LDA": 4.15, "HSE06": 5.99}, "last_filled_and_first_empty_levels'_shifts_from_the_polar_phase_eV": {"HSE06": [-0.04, 1.04]}, "lowest_sites_found": [{"what": "anion vacancy", "bonded_sites": ["Hf", "Hf", "Hf", "Hf"], "nearest_dopant_A": 4.0}]}, "non-polar orthorhombic (Pbcn)": {"search": "PET-MAD relaxed 17 starts, of which 17 kept this phase, and r²SCAN+rVV10 refined 1.", "r²SCAN+rVV10": {"a_b_c_A": [5.139, 4.931, 5.682], "angles_deg": [90.1, 89.8, 90.0], "volume_per_cation_site_A3": 35.99, "by_element": {"Er": {"coordination": 5.4, "bond_A": 2.21, "bader_charge_e": 2.21}, "Hf": {"coordination": 5.7, "bond_A": 2.071, "bader_charge_e": 2.73}, "O": {"coordination": 2.9, "bond_A": 2.077, "bader_charge_e": -1.37}}, "mean_stress_in_the_plane_GPa": -3.2}, "r²SCAN": {"a_b_c_A": [5.155, 4.943, 5.737]}, "PBEsol": {"a_b_c_A": [5.135, 4.931, 5.7], "angles_deg": [90.1, 89.7, 90.0]}, "gap_eV": {"r²SCAN+rVV10": 3.86, "r²SCAN": 3.88, "PBEsol": 3.52, "HSE06": 4.98}, "last_filled_and_first_empty_levels'_shifts_from_the_polar_phase_eV": {"HSE06": [-0.34, -0.26]}, "lowest_sites_found": [{"what": "anion vacancy", "bonded_sites": ["Er", "Hf", "Hf"], "nearest_dopant_A": 2.0}]}, "best-oriented polar": {"search": "PET-MAD relaxed 18 starts, of which 18 kept this phase, and r²SCAN+rVV10 refined 1.", "r²SCAN+rVV10": {"a_b_c_A": [5.139, 4.931, 5.266], "angles_deg": [90.1, 89.9, 90.0], "volume_per_cation_site_A3": 33.36, "by_element": {"Er": {"coordination": 6.3, "bond_A": 2.243, "bader_charge_e": 2.2}, "Hf": {"coordination": 6.7, "bond_A": 2.127, "bader_charge_e": 2.73}, "O": {"coordination": 3.4, "bond_A": 2.13, "bader_charge_e": -1.37}}, "mean_stress_in_the_plane_GPa": -1.1}, "r²SCAN": {"a_b_c_A": [5.155, 4.943, 5.281], "angles_deg": [90.1, 89.9, 90.0]}, "PBEsol": {"a_b_c_A": [5.135, 4.931, 5.262], "angles_deg": [90.2, 89.9, 90.0]}, "LDA": {"a_b_c_A": [5.089, 4.891, 5.215], "angles_deg": [90.2, 89.9, 90.0]}, "gap_eV": {"r²SCAN+rVV10": 3.84, "r²SCAN": 3.92, "PBEsol": 3.44, "LDA": 3.4, "HSE06": 4.97}, "last_filled_and_first_empty_levels'_shifts_from_the_polar_phase_eV": {"HSE06": [-0.09, -0.02]}}}, "r²SCAN+rVV10_structure_of_the_polar_phase": {"cell_A": [[10.278, 0.0, 0.0], [0.0, 9.862, 0.0], [0.015, 0.059, 10.28]], "fractional_positions": {"Er": "0.0132 0.0053 0.0032; 0.2346 0.5125 0.2581", "Hf": "0.0165 0.0102 0.4983; 0.9819 0.2429 0.2497; 0.9807 0.2404 0.7499; 0.0170 0.5103 0.0004; 0.0152 0.5112 0.5029; 0.9838 0.7408 0.2497; 0.9816 0.7391 0.7494; 0.2349 0.0147 0.2531; 0.2311 0.0067 0.7464; 0.2604 0.2320 0.9827; 0.2656 0.2400 0.5029; 0.2324 0.5098 0.7490; 0.2662 0.7407 0.9975; 0.2663 0.7439 0.5018; 0.5165 0.0088 0.0035; 0.5178 0.0070 0.5034; 0.5010 0.2353 0.2588; 0.4848 0.2400 0.7514; 0.5142 0.5109 0.9964; 0.5141 0.5131 0.4971; 0.4823 0.7434 0.2481; 0.4830 0.7403 0.7497; 0.7394 0.0075 0.2504; 0.7335 0.0089 0.7518; 0.7668 0.2419 0.9999; 0.7689 0.2417 0.5020; 0.7308 0.5126 0.2489; 0.7313 0.5095 0.7479; 0.7675 0.7373 0.9960; 0.7667 0.7411 0.4997", "O": "0.1401 0.1561 0.1276; 0.1209 0.1538 0.3750; 0.1280 0.1479 0.6227; 0.1226 0.1500 0.8662; 0.0682 0.4075 0.1770; 0.1808 0.4130 0.4497; 0.0616 0.4151 0.6890; 0.1889 0.4140 0.9385; 0.1250 0.6578 0.1219; 0.1179 0.6513 0.3782; 0.1305 0.6480 0.6253; 0.1193 0.6441 0.8730; 0.0670 0.9180 0.2032; 0.1895 0.9197 0.4376; 0.0640 0.9109 0.6792; 0.1901 0.9079 0.9223; 0.3817 0.1374 0.1280; 0.3743 0.1070 0.3761; 0.3820 0.1050 0.6249; 0.3704 0.0971 0.8736; 0.4193 0.3519 0.4079; 0.3143 0.3358 0.6846; 0.4304 0.3388 0.9319; 0.3822 0.6067 0.1222; 0.3736 0.6158 0.3802; 0.3794 0.6020 0.6255; 0.3689 0.6037 0.8728; 0.3197 0.8504 0.1729; 0.4346 0.8440 0.4290; 0.3174 0.8382 0.6798; 0.4395 0.8367 0.9322; 0.6357 0.1457 0.1277; 0.6241 0.1448 0.3801; 0.6319 0.1479 0.6278; 0.6157 0.1466 0.8788; 0.5505 0.4118 0.1779; 0.6757 0.4070 0.4259; 0.5631 0.4104 0.6763; 0.6811 0.4108 0.9289; 0.6292 0.6475 0.1241; 0.6190 0.6490 0.3737; 0.6282 0.6470 0.6225; 0.6200 0.6474 0.8724; 0.5648 0.9180 0.1862; 0.6861 0.9119 0.4324; 0.5647 0.9123 0.6827; 0.6839 0.9138 0.9356; 0.8783 0.1111 0.1314; 0.8702 0.1039 0.3775; 0.8805 0.1023 0.6248; 0.8626 0.1094 0.8717; 0.8106 0.3427 0.1827; 0.9319 0.3415 0.4308; 0.8142 0.3398 0.6792; 0.9365 0.3367 0.9341; 0.8786 0.6020 0.1239; 0.8669 0.6030 0.3731; 0.8780 0.6032 0.6244; 0.8679 0.5952 0.8727; 0.8182 0.8402 0.1755; 0.9348 0.8373 0.4337; 0.8124 0.8373 0.6814; 0.9303 0.8278 0.9236"}}, "notes_on_the_results": {"doubts": ["In LDA, the Pbcn phase relaxed to a structure nearer to the polar phase. It ended 0.09 Å rms from the pure polar phase, with 0 atoms over 0.7 Å from its sites, and 5% of the way to another variant of it."]}, "run_times": ["one phase's search with PET-MAD, and its r²SCAN+rVV10 relaxations in our DFT code, 10 runs (95 atoms): 654 to 3,794 s each on 4 vCPUs (AMD EPYC).", "tighter r²SCAN+rVV10 relaxations of the phases in our DFT code, 7 runs (95 atoms): 68 to 138 s each on 8 vCPUs (AMD EPYC 9755, Intel Xeon).", "one phase's r²SCAN+rVV10 relaxations in our DFT code as a clamped film, with starts and steps from PET-MAD, 6 runs (95 atoms): 155 to 720 s each on 8 vCPUs (AMD EPYC 9755, Intel Xeon).", "r²SCAN+rVV10 single points in our DFT code, with a search for lower electronic states and Bader charges (95 atoms): 2,472 s on 8 vCPUs (AMD EPYC 9755).", "the phases, bands and saddle relaxed again in r²SCAN, in our DFT code, with steps from PET-MAD (95 atoms): 4,486 s on 8 vCPUs (AMD EPYC 9755).", "tighter r²SCAN relaxations of the phases in our DFT code (95 atoms): 457 s on 8 vCPUs (AMD EPYC 9755).", "r²SCAN single points in our DFT code, with a search for lower electronic states (95 atoms): 1,253 s on 8 vCPUs (AMD EPYC 9755).", "the phases, bands and saddle relaxed again in PBEsol, in our DFT code, with steps from PET-MAD (95 atoms): 1,615 s on 8 vCPUs (AMD EPYC 9755).", "tighter PBEsol relaxations of the phases in our DFT code (95 atoms): 387 s on 8 vCPUs (AMD EPYC 9755).", "PBEsol single points in our DFT code, with a search for lower electronic states (95 atoms): 739 s on 8 vCPUs (AMD EPYC 9755).", "the phases, bands and saddle relaxed again in LDA, in our DFT code, with steps from PET-MAD (95 atoms): 2,208 s on 8 vCPUs (AMD EPYC 9755).", "tighter LDA relaxations of the phases in our DFT code (95 atoms): 250 s on 8 vCPUs (AMD EPYC 9755).", "LDA single points in our DFT code, with a search for lower electronic states (95 atoms): 767 s on 8 vCPUs (AMD EPYC 9755).", "HSE06 single points in our DFT code, with a search for lower electronic states (95 atoms): 89 s on one H100."]}